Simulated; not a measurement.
{"formula": "La3Pd5", "space_group": "Cmcm", "property": "optical response and colour of a metal", "method": {"name": "r²SCAN", "program": "dft", "known_error": "In our tests on 21 metals, its reflectance near 633 nm missed the measured one by 4 percentage points in the median, but by 19 to 28 in copper, TiN and AuAl₂, and in an earlier test by 38 in VN."}, "notes": ["The spectrum is that of independent particles, without local fields or spin–orbit coupling. The free electrons' damping isn't calculated, but taken as 0.1 eV. The transitions between bands are smeared by 0.1 eV, and their lifetimes, which would smooth peaks and dips, are left out.", "A reflectance is a flat surface's at normal incidence, and the colour is that of its mirror reflection in daylight. They and ε are means over polarisations. The film is free-standing and has that mean ε, and the sunlight is AM1.5G. The sphere is far smaller than the wavelength, and a value for a range is a mean over photon energy.", "r²SCAN misplaces the f levels of La, so the transitions from or to them are unreliable.", "The lowest plasmon is taken as the first energy at which ε₁ rises through zero with an ε₂ under 2, or under 5 if that zero is sharp. The strongest peak of energy loss can lie far higher. Over 8 eV ε₁ often grazes zero, so the plasmon can be many eV wide, and another zero could have counted. Its energy hasn't been tested against measurement."], "caution": "The crystal's structure or ground state is in some doubt; see the notes after the results.", "values": {"unscreened_plasma_energy_of_free_electrons_eV": 2.81, "least_unscreened_plasma_energy_over_polarisations_eV": 2.7, "polarisation_of_plasmon_and_onset": "none, as they are those of the mean ε", "lowest_plasmon_eV": 10.13, "interband_onset_eV": null, "reflectance_percent": {"450 nm": 47, "550 nm": 46, "633 nm": 46, "650 nm": 46}, "permittivity_at_633_nm": {"ε1": 4.3, "ε2": 16}, "interband_ε2": {"0.5 eV": 61, "0.75 eV": 48, "1 eV": 30, "1.25 eV": 23, "1.5 eV": 17, "2 eV": 16, "3 eV": 15, "5 eV": 9.0}, "colour_CIELAB": {"L*": 74, "a*": 0, "b*": 0, "C*": 0}, "sunlight_absorbed_by_an_opaque_piece_percent": 47, "daylight_through_a_10_nm_film_percent": 28, "width_of_hyperbolic_range_eV": 0.0, "absorption_of_a_small_sphere_in_water_um2_per_um3": {"400 to 700 nm": 14, "700 to 1350 nm": 7.0}, "mean_interband_ε2_from_800_to_2500_nm": 34}, "structure": {"cell": {"a": 9.429, "b": 7.399, "c": 10.145}, "sites": [["La", "4c", 0, 0.1331, 0.25], ["La", "8e", 0.3005, 0, 0], ["Pd", "4c", 0, 0.5428, 0.25], ["Pd", "8f", 0, 0.1782, 0.5549], ["Pd", "8g", 0.2204, 0.7906, 0.25]], "relaxed_in": "r²SCAN", "starting_structure": "a calculated one from the Alexandria database"}, "ground_state": {"method": "r²SCAN", "program": "dft", "energy_above_hull_meV_per_atom": 40, "magnetic_order": "none"}, "notes_on_the_results": {"notes": ["The free electrons' plasma energy is 2.81 eV (2.9 along a, 2.8 along b and 2.7 along c). The mean ε₁ first rises through zero at 1.57 eV, but with an ε₂ of 16 that is too damped to count as a plasmon. The lowest zero that is sharp, or has little loss, is the plasmon at 10.13 eV.", "The mean ε₂ of the transitions between bands is already over 1 at 0.3 eV, the lowest energy that is looked at, so no onset is given. A clear window, in which it stays under 1 just above the plasmon, is looked for only where the plasmon lies under 5 eV.", "At 633 nm, depending on the polarisation, it reflects 49% along a, 48% along b and 41% along c, a contrast of 8 points.", "The absorption of a small sphere of it in water has no strong, clear peak between 0.5 and 5 eV, but rises to 60 μm² per μm³ by 5 eV. The sphere's plasmon needs ε₁ near −3.5 and a small ε₂.", "From 2.99 eV to 3.86 eV, ε₁ is negative for one polarisation and positive for another, and that is the widest of several such stretches. But to count as hyperbolic it has to be larger in size than ε₂ in both, and no such range is 0.05 eV wide. Within that stretch it comes nearest at 3.27 eV, where ε is −1.7 + 14i along a, 1.3 + 13i along b and 1.9 + 15i along c.", "The remaining notes are on the crystal's structure and ground state.", "The crystal lies 40 meV per atom above another structure of this formula, one built by analogy with a form of La₃Ge₅, in space group Fdd2."]}, "run_times": {"this_property": ["r²SCAN single point with independent-particle optics (16 atoms, 192 k-points, 48-point k-mesh for the optics, 347 bands, k·p interpolation between the k-points): 1.9 min on 16 vCPUs (Intel Xeon)."]}}